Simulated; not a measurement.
{"material": "amorphous Y₂O₃", "defect": "Nb in place of Y", "method": "These results are calculated by density functional theory, in the hybrid HSE06 unless a key names another functional. The film is modelled by 6 periodic cells, with no surface, which were chosen from 12 for a low energy and a wide gap. First the learned potential PET-MAD-S 1.6 quenched them from the melt at about 600 K/ps, with springs to keep hot anions from pairing. r²SCAN then aged each by keeping whichever of over 100 local disturbances lowered it, and r²SCAN+rVV10 relaxed it to zero stress. Plain r²SCAN then relaxed its atoms once more. Each site is a random Y atom of a cell. The film only relaxes about the defect, and isn't melted or annealed with it, so an impurity that was there during growth may be bonded otherwise. Our plane-wave PAW DFT code relaxed each charge at fixed volume and spin, first in r²SCAN (500 eV) from distorted starts and from the neighbouring charges' structures, and then in HSE06 (450 eV) from the best of those, at the k-point (¼, ¼, ¼), with Γ too for the band edges. Spin–orbit coupling and zero-point motion are left out. Charged cells have Kumagai and Oba's correction, and vertical levels that of Gake et al., both in our own code, with the film's dielectric constants from perturbation theory in r²SCAN, at Γ in one to three of its cells.", "known_error": "In our tests, mostly on vacancies, H and main-group guests in oxides and nitrides, a site's thermodynamic level in HSE06 moved by 0.05 eV in VASP at the same structures (root mean square), by 0.2 in a cell four times as large, and by 0.2 with 60% more starts, which moved a mean of six sites by 0.1. Most hardly moved, and a few by 1 eV or more. Those starts moved HSE06's vertical levels by 0.4 eV, and formation energies in both HSE06 and r²SCAN by 0.2, apart from two sites in Si₃N₄. Where we compared them, HSE06's gaps of such cells lay from about 1.5 eV under measured ones (SiO₂ and AlN) to about 1 over (Nb₂O₅), so whether a level near an edge is in a real film's gap isn't settled.", "check_against_measurements": "In HSE06, eleven vertical levels in amorphous oxides were 0.9 eV from measured absorption, photoemission and detrapping energies (root mean square), which misses our bar of 0.6, though an absorption also has the attraction that these leave out. The error in a change was 1.2 eV, against 2.1 for predicting none. HSE06's thermodynamic levels in two silicate glasses failed against redox potentials in melts: under 80% of pairs were in order, and changes were worse than predicting none. A melt compensates each charge and these cells don't, and the errors follow the defect's charge, by about 1 eV for each unit.", "definitions": "A level is the Fermi level at which two relaxed charges are equal in energy, whatever barrier lies between them. A vertical level keeps the atoms of its first charge, and has no attraction between electron and hole. Each method's edges are its own highest filled and lowest empty levels of the same cell with nothing added. They can be tail states, and they and the film's own traps can lie on the miscoordinated atoms that a fast quench leaves. U is the level at which a charge gains an electron less that at which it loses one. It is given only at sites where every carrier is on or beside the defect, and the spin on the Nb changes in both steps with no bond between anions made or broken, so its mean needn't be the difference of the mean levels. A carrier counts as spread if under about half of it lies in a sphere of 15 atoms' volume. So small a cell can't hold a shallow, hydrogen-like state. A state with no unpaired electron is spin-restricted. Each method has its own state of each charge, which is the lowest that it found, except that one with a spread carrier has to be 0.7 eV lower to count, and one with a carrier trapped elsewhere 0.5 eV. Charges that weren't tried can be lower, as the film itself can trap further carriers. A bond is any contact within 0.45 Å of the covalent radii's sum that no third atom bridges at over 80°. Formation energies have the Fermi level at the method's own valence edge, and exchange atoms with bcc Nb and hcp Y. They leave out what the glass itself gained, where undoing the defect shows a gain. If the Nb held all the change, its formal valence would be the charge plus 3. An atom's spin or share is that in its Voronoi cell.", "charges_tried": ["+2", "+1", "0", "−1"], "site": "3 of 6", "place_angstrom": [0.34, 3.37, 10.84], "bonds_of_the_Y_that_was_there_in_r2scan": "O at 2.21, O at 2.23, O at 2.27, O at 2.34, O at 2.38, O at 2.47, O at 2.81 Å", "the_host_cells_atoms_by_number_of_bonds_in_r2scan": {"O": {"3": 8, "4": 50, "5": 5}, "Y": {"5": 8, "6": 29, "7": 5}}, "structure_before_relaxing_made_from_the_r2scan_host": {"lattice_angstrom": [[11.461, 0.265, 0.094], [0.265, 11.883, 0.125], [0.094, 0.125, 11.383]], "positions_angstrom": {"O1": [6.71, 1.31, 3.44], "O2": [4.58, 6.41, 10.09], "O3": [4.72, 5.18, 1.33], "O4": [3.62, 2.58, 8.12], "O5": [1.41, 2.02, 0.9], "O6": [9.84, 6.15, 3.15], "O7": [6.94, 0.76, 10.71], "O8": [3.59, 11.79, 5.67], "O9": [6.37, 10.37, 5.08], "O10": [2.15, 11.18, 8.25], "O11": [0.48, 10.54, 5.51], "O12": [2.15, 4.86, 11.24], "O13": [4.15, 1.92, 2.2], "O14": [1.6, 4.61, 2.91], "O15": [4.21, 11.12, 2.87], "O16": [2.88, 2.6, 5.21], "O17": [5.67, 2.54, 5.7], "O18": [8.7, 9.06, 3.64], "O19": [7.42, 6.36, 9.62], "O20": [11.04, 9.71, 8.73], "O21": [11.28, 8.02, 6.42], "O22": [7.31, 3.06, 0.83], "O23": [10.63, 5.05, 0.71], "O24": [3.86, 7.91, 2.62], "O25": [1.41, 9.98, 10.68], "O26": [9.98, 2.4, 0.68], "O27": [8.78, 3.75, 6.61], "O28": [8.49, 0.6, 5.7], "O29": [8.32, 6.71, 6.5], "O30": [1.1, 4.23, 8.65], "O31": [-0.27, 1.74, 9.38], "O32": [0.36, 8.18, 3.08], "O33": [2.91, 9.12, 5.62], "O34": [4.68, 5.31, 4.42], "O35": [1.42, 7.47, 0.61], "O36": [7.16, 11.08, 1.8], "O37": [1.02, 0.93, 3.74], "O38": [6.87, 3.22, 9.31], "O39": [7.2, 8.75, 0.53], "O40": [5.21, 5.1, 7.82], "O41": [10.17, 2.69, 3.69], "O42": [10.24, 11.42, 3.48], "O43": [10.7, 6.84, 9.01], "O44": [4.76, 9.11, 8.6], "O45": [5.89, 11.78, 7.91], "O46": [9.0, 0.25, 9.08], "O47": [8.81, 9.64, 6.3], "O48": [10.35, 11.24, 0.39], "O49": [10.15, 7.96, 0.41], "O50": [6.57, 7.58, 3.22], "O51": [7.8, 4.4, 3.88], "O52": [0.31, 1.78, 6.39], "O53": [4.58, 9.03, 11.45], "O54": [4.51, 3.21, 10.85], "O55": [9.44, 4.22, 9.52], "O56": [1.48, 11.01, 1.97], "O57": [2.05, 7.65, 8.48], "O58": [11.37, 4.82, 5.98], "O59": [4.24, 12.1, 10.81], "O60": [2.87, 5.96, 6.44], "O61": [7.75, 5.72, 1.06], "O62": [5.25, 7.91, 6.1], "O63": [7.92, 9.5, 9.15], "Y64": [11.04, 1.03, 2.0], "Y65": [9.46, 8.31, 7.87], "Y66": [5.46, 9.4, 2.04], "Y67": [8.03, 11.24, 3.84], "Y68": [7.23, 8.31, 5.23], "Y69": [8.01, 11.31, 7.62], "Y70": [7.66, 2.53, 5.04], "Y71": [4.81, 10.2, 6.58], "Y72": [10.77, 3.45, 7.81], "Y73": [10.59, 9.27, 4.7], "Y74": [9.08, 3.98, 2.0], "Y75": [9.42, 5.37, 5.15], "Y76": [1.3, 9.39, 7.14], "Y77": [3.5, 6.97, 0.63], "Y78": [10.61, 0.78, 5.13], "Y79": [6.14, 5.49, 2.93], "Y80": [0.55, 7.94, 10.06], "Y81": [7.42, 4.87, 7.98], "Y82": [11.73, 9.68, 1.36], "Y83": [3.05, 3.69, 1.46], "Y84": [4.22, 4.07, 6.13], "Y85": [2.85, 0.4, 1.17], "Y86": [11.43, 11.69, 9.73], "Y87": [4.18, 7.09, 7.9], "Y88": [8.35, 10.78, 11.15], "Y89": [3.31, 4.37, 9.44], "Y90": [0.86, 6.01, 7.26], "Y91": [8.53, 7.68, 1.98], "Y92": [6.23, 4.71, 11.03], "Y93": [2.33, 1.22, 7.0], "Y94": [0.31, 6.13, 2.0], "Y95": [6.3, 8.26, 10.08], "Y96": [3.45, 10.3, 9.93], "Y97": [6.14, 1.29, 1.32], "Y98": [5.28, 1.55, 9.31], "Y99": [0.92, 3.1, 4.39], "Y100": [3.65, 7.23, 4.65], "Y101": [4.55, 1.22, 4.29], "Y102": [9.39, 6.13, 10.63], "Y103": [8.68, 2.21, 10.31], "Y104": [2.3, 10.75, 4.1], "Nb105": [0.34, 3.37, 10.84]}}, "gap_in_hse06_ev": 5.29, "gap_in_r2scan_ev": 4.3, "levels": [{"charges": "+2/+1", "above_valence_edge_in_hse06_ev": 3.9, "below_conduction_edge_in_hse06_ev": 1.4, "above_valence_edge_in_r2scan_ev": 3.23}, {"charges": "+1/0", "above_valence_edge_in_hse06_ev": 4.71, "below_conduction_edge_in_hse06_ev": 0.58, "above_valence_edge_in_r2scan_ev": 3.9}, {"charges": "0/−1", "above_valence_edge_in_hse06_ev": 4.54, "below_conduction_edge_in_hse06_ev": 0.75, "above_valence_edge_in_r2scan_ev": 3.63}, {"charges": "+1/−1", "above_valence_edge_in_hse06_ev": 4.63, "below_conduction_edge_in_hse06_ev": 0.67, "above_valence_edge_in_r2scan_ev": 3.77}], "vertical_levels": [{"from_charge": "+2", "to_charge": "+1", "above_valence_edge_in_hse06_ev": 5.05, "below_conduction_edge_in_hse06_ev": 0.25}, {"from_charge": "+1", "to_charge": "+2", "above_valence_edge_in_hse06_ev": 2.71, "below_conduction_edge_in_hse06_ev": 2.58}, {"from_charge": "0", "to_charge": "+1", "above_valence_edge_in_hse06_ev": 3.3, "below_conduction_edge_in_hse06_ev": 1.99}, {"from_charge": "−1", "to_charge": "0", "above_valence_edge_in_hse06_ev": 3.52, "below_conduction_edge_in_hse06_ev": 1.77}], "u_by_charge_in_hse06_ev": {"+1": 0.81, "0": -0.16}, "states_in_hse06": [{"charge": "+2", "unpaired_electrons": 0, "lowest_of_the_charges_tried_at_fermi_levels": "below 3.90 eV", "formation_energy_in_r2scan_ev": -2.59, "correction_included_in_hse06_ev": 0.36, "bonds_of_the_added_Nb": "O at 1.89, O at 1.93, O at 1.96, O at 2.03, O at 2.04, O at 2.20 Å", "unpaired_electrons_tried_in_either_method": [0], "starts": {"HSE06": 1, "r²SCAN": 7}, "largest_force_ev_per_angstrom": 0.023, "relaxed_positions_of_atoms_that_moved_over_0.15_angstrom": {"O2": [4.78, 6.67, 10.2], "O4": [3.65, 2.39, 8.12], "O5": [1.16, 1.89, 0.91], "O6": [9.79, 5.97, 3.07], "O9": [6.21, 10.16, 4.73], "O12": [1.71, 4.19, 10.91], "O13": [4.06, 2.06, 2.14], "O14": [1.55, 4.48, 2.72], "O15": [4.26, 11.33, 2.85], "O17": [5.59, 2.74, 5.68], "O19": [7.55, 6.35, 9.51], "O23": [10.68, 4.74, 0.71], "O24": [3.8, 8.29, 2.7], "O25": [1.54, 9.85, 10.69], "O26": [10.0, 2.22, 0.64], "O30": [1.35, 4.24, 8.05], "O31": [0.33, 1.83, 9.56], "O32": [0.25, 8.06, 3.01], "O33": [3.03, 9.21, 5.71], "O35": [1.56, 7.21, 0.53], "O38": [6.94, 3.37, 9.29], "O40": [4.95, 5.08, 7.9], "O45": [6.07, 11.82, 7.89], "O46": [9.22, 0.45, 9.16], "O48": [10.47, 11.06, 0.45], "O49": [10.28, 7.63, 0.42], "O53": [4.73, 9.26, 11.52], "O55": [9.98, 3.95, 9.8], "O58": [11.32, 4.82, 5.83], "O60": [2.91, 6.19, 6.25], "O62": [5.38, 7.91, 6.26], "O63": [8.06, 9.59, 9.25], "Y64": [10.99, 0.83, 2.08], "Y66": [5.58, 9.57, 2.21], "Y69": [8.18, 11.35, 7.77], "Y72": [10.88, 3.54, 7.77], "Y77": [3.67, 7.26, 0.76], "Y81": [7.19, 5.0, 7.81], "Y82": [11.9, 9.55, 1.33], "Y83": [3.03, 3.74, 1.26], "Y84": [4.05, 4.21, 6.04], "Y86": [11.56, 11.64, 9.79], "Y89": [3.16, 4.12, 9.22], "Y90": [0.91, 6.09, 7.0], "Y92": [6.15, 4.84, 10.95], "Y100": [3.9, 7.38, 4.67], "Y101": [4.46, 1.39, 4.27], "Y102": [9.49, 5.99, 10.61], "Y103": [8.53, 2.27, 10.34], "Nb105": [0.17, 3.04, 11.01]}}, {"charge": "+1", "unpaired_electrons": 1, "carriers": "on or beside the defect", "lowest_of_the_charges_tried_at_fermi_levels": "above 3.90 eV and below 4.63 eV", "formation_energy_in_r2scan_ev": 0.64, "correction_included_in_hse06_ev": 0.08, "bonds_of_the_added_Nb": "O at 1.91, O at 2.04, O at 2.06, O at 2.07, O at 2.12, O at 2.40 Å", "atoms_with_most_spin": [{"atom": "Nb105", "spin": 0.75}], "unpaired_electrons_tried_in_either_method": [1], "starts": {"HSE06": 1, "r²SCAN": 12}, "largest_force_ev_per_angstrom": 0.028, "relaxed_positions_of_atoms_that_moved_over_0.15_angstrom": {"O2": [4.75, 6.65, 10.19], "O4": [3.65, 2.4, 8.13], "O5": [1.26, 1.92, 0.96], "O6": [9.78, 5.98, 3.08], "O9": [6.23, 10.18, 4.76], "O12": [1.79, 4.28, 10.95], "O14": [1.55, 4.5, 2.76], "O15": [4.26, 11.3, 2.86], "O17": [5.59, 2.71, 5.68], "O19": [7.54, 6.35, 9.52], "O23": [10.65, 4.74, 0.72], "O24": [3.82, 8.24, 2.69], "O25": [1.53, 9.85, 10.68], "O26": [9.9, 2.19, 0.68], "O30": [1.37, 4.23, 8.03], "O31": [0.24, 1.79, 9.55], "O32": [0.23, 8.05, 3.0], "O33": [3.02, 9.2, 5.69], "O35": [1.55, 7.25, 0.55], "O40": [4.99, 5.08, 7.89], "O45": [6.07, 11.8, 7.88], "O46": [9.19, 0.4, 9.17], "O48": [10.46, 11.05, 0.44], "O49": [10.28, 7.64, 0.41], "O53": [4.73, 9.23, 11.51], "O55": [9.81, 3.99, 9.7], "O58": [11.32, 4.83, 5.84], "O60": [2.92, 6.18, 6.26], "O62": [5.38, 7.91, 6.24], "O63": [8.05, 9.57, 9.23], "Y64": [11.02, 0.87, 2.06], "Y66": [5.58, 9.55, 2.19], "Y69": [8.16, 11.33, 7.76], "Y72": [10.89, 3.55, 7.8], "Y77": [3.66, 7.23, 0.74], "Y81": [7.23, 4.96, 7.84], "Y82": [11.89, 9.55, 1.34], "Y83": [2.99, 3.71, 1.27], "Y84": [4.06, 4.19, 6.06], "Y89": [3.15, 4.14, 9.28], "Y90": [0.92, 6.08, 7.01], "Y100": [3.9, 7.37, 4.67], "Y101": [4.47, 1.37, 4.27], "Y102": [9.49, 5.97, 10.6], "Nb105": [0.16, 3.01, 11.01]}}, {"charge": "0", "unpaired_electrons": 2, "carriers": "on or beside the defect", "formation_energy_in_r2scan_ev": 4.54, "bonds_of_the_added_Nb": "O at 2.01, O at 2.04, O at 2.05, O at 2.17, O at 2.24 Å", "atoms_with_most_spin": [{"atom": "Nb105", "spin": 1.42}], "other_minima": [{"uncorrected_energy_over_this_in_hse06_ev": 0.14, "unpaired_electrons": 2}, {"uncorrected_energy_over_this_in_hse06_ev": 0.2, "unpaired_electrons": 0}], "unpaired_electrons_tried_in_either_method": [0, 2], "starts": {"HSE06": 3, "r²SCAN": 20}, "largest_force_ev_per_angstrom": 0.03, "relaxed_positions_of_atoms_that_moved_over_0.15_angstrom": {"O2": [4.68, 6.6, 10.2], "O5": [1.34, 1.9, 0.96], "O6": [9.8, 5.98, 3.05], "O9": [6.28, 10.23, 4.86], "O12": [1.86, 4.5, 11.12], "O14": [1.53, 4.51, 2.79], "O23": [10.59, 4.8, 0.62], "O24": [3.86, 8.13, 2.69], "O26": [9.82, 2.18, 0.72], "O30": [1.27, 4.27, 8.17], "O31": [-0.26, 1.84, 9.56], "O32": [0.21, 8.06, 3.0], "O35": [1.51, 7.34, 0.56], "O48": [10.42, 11.07, 0.42], "O49": [10.25, 7.72, 0.41], "O53": [4.67, 9.2, 11.52], "O55": [9.33, 4.21, 9.38], "O60": [2.93, 6.1, 6.32], "O62": [5.35, 7.92, 6.22], "Y66": [5.56, 9.5, 2.15], "Y77": [3.62, 7.18, 0.73], "Y89": [3.08, 4.16, 9.38], "Y90": [0.91, 6.08, 7.05], "Y92": [6.11, 4.77, 10.96], "Y94": [0.25, 6.04, 1.88], "Y100": [3.87, 7.31, 4.69], "Nb105": [0.23, 3.06, 11.12]}}, {"charge": "−1", "unpaired_electrons": 1, "carriers": "on or beside the defect", "lowest_of_the_charges_tried_at_fermi_levels": "above 4.63 eV", "formation_energy_in_r2scan_ev": 8.17, "correction_included_in_hse06_ev": 0.08, "bonds_of_the_added_Nb": "O at 1.89, O at 2.04, O at 2.14, O at 2.17, O at 2.24 Å", "atoms_with_most_spin": [{"atom": "Nb105", "spin": 0.8}], "other_minima": [{"uncorrected_energy_over_this_in_hse06_ev": 0.05, "unpaired_electrons": 3, "carriers": "some trapped elsewhere in the film"}, {"uncorrected_energy_over_this_in_hse06_ev": 0.15, "unpaired_electrons": 1}], "unpaired_electrons_tried_in_either_method": [1, 3], "starts": {"HSE06": 3, "r²SCAN": 21}, "largest_force_ev_per_angstrom": 0.016, "relaxed_positions_of_atoms_that_moved_over_0.15_angstrom": {"O2": [4.71, 6.67, 10.22], "O3": [4.65, 5.33, 1.31], "O4": [3.61, 2.35, 8.13], "O5": [1.19, 2.28, 1.7], "O6": [9.77, 5.99, 3.06], "O9": [6.21, 10.18, 4.77], "O12": [1.81, 4.11, 10.98], "O13": [4.07, 2.11, 2.16], "O14": [1.68, 4.79, 2.82], "O15": [4.2, 11.37, 2.83], "O17": [5.57, 2.66, 5.67], "O23": [10.64, 4.69, 0.68], "O24": [3.78, 8.3, 2.73], "O25": [1.57, 9.82, 10.69], "O26": [9.85, 2.17, 0.73], "O30": [1.32, 4.24, 8.08], "O31": [-0.21, 1.95, 9.54], "O32": [0.2, 8.07, 2.99], "O33": [3.02, 9.19, 5.72], "O35": [1.55, 7.22, 0.53], "O37": [1.03, 0.82, 3.96], "O40": [5.0, 5.06, 7.94], "O45": [6.07, 11.77, 7.92], "O46": [9.16, 0.33, 9.23], "O48": [10.43, 10.97, 0.48], "O49": [10.27, 7.64, 0.41], "O52": [0.12, 1.6, 6.68], "O53": [4.71, 9.24, 11.54], "O55": [9.26, 4.21, 9.31], "O58": [11.36, 4.79, 5.78], "O59": [4.35, 12.21, 10.98], "O60": [2.94, 6.16, 6.27], "O62": [5.38, 7.93, 6.27], "Y64": [10.99, 0.85, 2.08], "Y66": [5.52, 9.63, 2.18], "Y69": [8.17, 11.33, 7.76], "Y77": [3.65, 7.26, 0.77], "Y82": [11.92, 9.57, 1.33], "Y83": [3.01, 3.81, 1.34], "Y84": [4.11, 4.18, 6.07], "Y85": [2.66, 0.58, 1.17], "Y86": [11.59, 11.75, 9.9], "Y89": [3.13, 4.08, 9.28], "Y90": [0.93, 6.06, 6.98], "Y92": [6.12, 4.81, 10.95], "Y94": [0.2, 6.06, 1.89], "Y96": [3.53, 10.44, 10.01], "Y99": [0.92, 3.08, 4.01], "Y100": [3.91, 7.36, 4.69], "Y101": [4.45, 1.36, 4.23], "Y102": [9.47, 5.96, 10.6], "Nb105": [0.32, 2.74, 11.17]}}]}